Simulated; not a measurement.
{"formula": "Ni3Al", "space_group": "Pm-3m", "property": "relaxed structure and ground state", "method": {"name": "vdW-DF-cx", "program": "VASP 6.6.1", "in_general": "The crystal is relaxed with density functional theory in VASP, a plane-wave PAW code, using vdW-DF-cx, a nonlocal van der Waals functional, with spin. DFT starts from a learned potential's guess (PET-MAD or PET-OMat) where that lies near the starting structure, and from the starting structure too where the guess goes far. A few collinear magnetic orders are tried wherever a moment survives, and the relaxation keeps the starting symmetry unless such an order lowers it. All this is at 0 K, for perfectly ordered crystals, without zero-point energy, spin–orbit coupling or a Hubbard U. VASP gives the energies, forces and stresses, and our own optimiser moves the atoms and the cell, with the stress corrected for the finite cutoff.", "caveats": ["This functional's exchange is a GGA's, which makes a magnetic insulator's gap far too narrow, or closes it. In our test rev-vdW-DF2 gave NiCl₂ 1.0 eV, where HSE06 gave 4.2."]}, "notes": ["This functional's exchange is a GGA's, which makes a magnetic insulator's gap far too narrow, or closes it. In our test rev-vdW-DF2 gave NiCl₂ 1.0 eV, where HSE06 gave 4.2."], "caution": "Some of these results are doubtful; see the notes after them.", "structure": {"cell": {"a": 3.529}, "sites": [["Ni", "3c", 0, 0.5, 0.5], ["Al", "1a", 0, 0, 0]], "relaxed_in": "vdW-DF-cx", "starting_structure": "a calculated one from the Materials Project", "before_relaxation": {"space_group": "Pm-3m", "cell": {"a": 3.523}, "sites": [["Ni", "3c", 0, 0.5, 0.5], ["Al", "1a", 0, 0, 0]]}}, "values": {"volume_Å3_per_atom": 10.99, "density_g_per_cm3": 7.67, "formation_energy_eV_per_atom": -0.436, "band_gap_eV": 0.0, "magnetic_order": "ferromagnetic", "net_spin_moment_μB_per_formula_unit": 0.71, "largest_atomic_spin_moment_μB": 0.26}, "notes_on_the_results": {"notes": ["Relaxed Ni₃Al: space group Pm-3m, 4 atoms in the primitive cell, 10.99 Å³ per atom, 7.67 g/cm³", "Neighbours: Ni has 8 Ni at 2.50 Å and 4 Al at 2.50 Å [cuboctahedron]. Al has 12 Ni at 2.50 Å [cuboctahedron]. The shortest Al–Al distance is 3.53 Å.", "Formation energy: −0.436 eV per atom, from ferromagnetic fcc Ni (space group Fm-3m) and fcc Al (space group Fm-3m).", "Magnetism: ferromagnetic, with a net moment of 0.71 μB per formula unit (μ₀M = 0.187 T). The moments within atomic spheres, whose radii are about 0.4 of each atom's shortest bond and so grow with it, are Ni 0.26 μB. DFT often gives a metal weak moments that the real one lacks, so these may not be real.", "This is the lowest state found from seven collinear starts. On the structure relaxed from parallel spins, rougher runs with fewer k-points give the states these energies in meV per Ni: parallel, 0; no moments, +4.2. With each relaxed and with the full k-points, the best other state lies 5.0 meV per Ni higher.", "Band gap (vdW-DF-cx): none, so it is a metal. The density of states at the Fermi level, averaged over about 0.1 eV, is 0.87 per eV per atom. Its spin polarisation is 55%, in favour of the minority spin."]}, "run_times": {"this_calculation": ["VASP, vdW-DF-cx single point, 10 runs (light settings): from 13 s (4 atoms, 5×5×5 k-mesh, spin-polarised) to 2.4 min (8 atoms, 432 k-points, spin-polarised) on 16 vCPUs, summing to 9.1 min.", "The learned potential PET-OMat, finite-difference Hessian to precondition DFT's relaxation, 3 runs (4 atoms): 6 to 8 s each on 4 vCPUs (AMD EPYC), summing to 20 s.", "VASP, vdW-DF-cx relaxation, 3 runs (4 atoms, 3 steps): from 76 s (500 k-points, spin-polarised) to 2.6 min (2,916 k-points, spin-polarised) on 16 vCPUs, summing to 5.4 min.", "VASP, vdW-DF-cx single point with band energies (4 atoms, 2,916 k-points, bands at 118 k-points, spin-polarised): 78 s on 16 vCPUs (Intel Xeon).", "Together these used 4.2 vCPU-hours."]}}